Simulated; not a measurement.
{"material": "amorphous Ge₁₄Se₆₅S₂₁", "family": "selector and phase-change alloys", "design": {"base": "Se", "second": "S", "second_percent": 21, "third": "Ge", "third_percent": 14, "fourth": null, "fourth_percent": 0}, "nominal_atomic_percent": {"Ge": 14.0, "S": 21.0, "Se": 65.0}, "method": "One cell of this glass, which learned potentials quenched from the melt and DFT then relaxed. One cell's values scatter about the glass's. The melts were cooled under a load, which was chosen to bring six trial glasses near their measured densities. So fast a quench leaves more disorder than a real glass has, and the composition may really crystallise or unmix. VASP then calculated the cells in r²SCAN+rVV10 at one k-point, without spin. A cell counts as relaxed if no force is over 0.15 eV/Å. A learned potential proposes how the ions follow a strain or a field, and directions in which it slides are pinned. That can leave one cell's modulus a fifth too high. The moduli are Voigt's averages, an upper bound. Neighbours are counted within 0.4 Å of the sum of their covalent radii but not across four-membered rings, and their means are over the atoms. The mean bond length averages each kind of bond's median. The formation energy is from the elements' crystals and molecules, whose runs had their own cutoff and k-meshes, with no correction. The electrons' responses are plain r²SCAN's. The spectrum is of independent electrons on a finer mesh, with the empty bands raised by HSE06's shift. Tauc's line is fitted where α is 100,000 to 400,000 per cm. The index is at 1550 nm, from that spectrum alone. The index leaves out the defects' absorption, below the Tauc gap or under 0.25 eV in r²SCAN. A nearly gapless cell's index can be a fifth from the others'.", "check_against_measurements": {"summary": "Against measurements on chalcogenide films and glasses, this method's mean error, and its root-mean-square error in a change, were: density 3% low and 4% (32 cases, and 1 with no value); Young's modulus 14% low and 20% (32 cases); index 7% high and 11% (18 cases); dielectric constant κ 4% high and 24% (8 cases, and 2 with no value); Tauc gap 22% low and 29% (27 cases). Over amorphous materials of all sorts, they were 1% high and 2% for 50 bond lengths, and 1% high and 13% for 53 coordination numbers. Between like materials the Tauc gap did no better than predicting no change. There were too few cases to judge dielectric constant κ. No formation energy or thermal conductivity was compared.", "properties": {"density": {"bar": "met", "least_change_taken_as_resolved": "10%"}, "Young's modulus": {"bar": "missed, with an error in a change of 20%, against a bar of 13% and 44% for predicting no change", "least_change_taken_as_resolved": "22%"}, "refractive index": {"bar": "missed, with an error in a change of 11%, against a bar of 3.5% and 22% for predicting no change", "least_change_taken_as_resolved": "13%"}, "mean bond length": {"bar": "missed, with an error in a change of 2.7% among films, against a bar of 2% and 22% for predicting no change", "least_change_taken_as_resolved": "4%"}, "mean coordination number": {"bar": "missed, with an error in a change of 13% (15% among films), against a bar of 10% and 69% for predicting no change", "least_change_taken_as_resolved": "17%"}}, "failed": {"Tauc gap, between like materials": "an error in a change of 29%, against a bar of 9% and 24% for predicting no change"}}, "atoms_in_the_cell": {"Ge": 14, "S": 21, "Se": 65}, "density_g_per_cm3": 3.812, "youngs_modulus_gpa": 10.703, "mean_coordination": 2.28, "mean_bond_length_angstrom": 2.316, "formation_energy_ev_per_atom": -0.053, "static_dielectric_constant": 7.01, "refractive_index": 2.39, "tauc_gap_ev": 1.805, "bulk_modulus_gpa": 9.321, "shear_modulus_gpa": 4.09, "electronic_dielectric_constant": 5.708, "hse06_gap_between_levels_at_gamma_ev": 2.083, "failures": [], "structure_from_the_learned_potential": {"cubic_cell_side_angstrom": 14.458, "positions_angstrom": {"Ge": [[6.929, 11.668, 12.765], [4.651, 11.903, 10.411], [7.715, 3.457, 12.092], [2.682, 8.339, 5.739], [13.31, 14.419, 6.37], [2.114, 5.894, 14.315], [7.997, 11.161, 9.423], [12.361, 12.118, 4.244], [1.187, 2.41, 5.352], [5.384, 5.752, 13.175], [12.198, 2.969, 5.213], [2.953, 4.759, 10.962], [10.686, 5.344, 6.045], [3.004, 4.589, 7.7]], "S": [[2.372, 12.603, 2.271], [7.374, 6.735, 2.19], [14.185, 8.291, 0.286], [2.583, 10.544, 5.351], [0.548, 7.595, 2.028], [9.74, 9.031, 1.076], [2.891, 1.264, 4.461], [1.555, 5.207, 9.302], [5.603, 3.528, 12.905], [3.543, 2.496, 8.183], [11.318, 7.476, 5.866], [7.603, 0.068, 0.035], [10.548, 4.075, 4.197], [3.417, 13.155, 9.035], [0.733, 5.585, 1.604], [11.392, 0.996, 5.839], [14.163, 13.395, 4.603], [12.489, 4.368, 6.943], [8.187, 13.187, 8.427], [9.228, 9.468, 8.638], [5.912, 10.407, 9.316]], "Se": [[1.326, 11.09, 1.069], [1.704, 1.455, 1.09], [11.284, 2.708, 10.688], [12.297, 13.769, 11.433], [11.602, 0.617, 9.632], [0.397, 7.613, 5.919], [12.817, 7.623, 8.869], [1.734, 11.8, 8.571], [4.306, 6.054, 0.783], [0.757, 11.678, 10.716], [8.96, 11.304, 11.574], [13.196, 9.979, 3.723], [4.111, 13.239, 1.127], [6.091, 4.349, 4.248], [9.549, 0.761, 13.505], [8.531, 1.423, 3.612], [6.935, 2.478, 8.662], [13.439, 3.045, 11.571], [11.12, 12.916, 2.387], [8.105, 5.615, 11.153], [5.469, 9.792, 12.985], [1.519, 8.059, 13.412], [13.986, 2.745, 3.697], [8.526, 2.83, 7.036], [4.916, 6.001, 7.55], [7.142, 2.99, 2.625], [10.978, 12.066, 6.209], [14.283, 7.791, 10.752], [0.485, 1.34, 7.363], [1.88, 4.003, 12.912], [3.134, 2.493, 2.645], [3.872, 7.279, 3.95], [10.921, 7.856, 11.984], [6.922, 14.105, 3.478], [7.634, 8.864, 2.038], [7.784, 12.403, 0.421], [0.18, 13.896, 11.286], [3.851, 8.054, 7.818], [12.095, 5.387, 13.442], [9.106, 2.98, 14.004], [6.626, 13.12, 6.914], [9.625, 8.655, 5.117], [8.094, 8.654, 6.915], [8.692, 5.203, 7.321], [4.392, 9.279, 2.783], [1.879, 4.683, 5.649], [5.829, 13.476, 11.707], [14.053, 12.286, 14.436], [11.1, 6.504, 9.895], [4.183, 6.733, 11.381], [4.693, 10.675, 4.647], [13.942, 9.746, 5.992], [12.631, 12.619, 7.78], [8.062, 1.671, 10.599], [3.183, 0.411, 14.109], [11.058, 7.561, 1.988], [4.237, 2.819, 10.302], [7.707, 12.475, 4.888], [10.577, 5.585, 0.734], [12.032, 11.412, 0.818], [12.69, 9.312, 11.621], [7.558, 6.68, 13.183], [7.62, 6.116, 4.403], [12.979, 3.167, 13.85], [3.446, 10.686, 12.071]]}}, "structure_relaxed_by_dft": {"cubic_cell_side_angstrom": 14.378, "positions_angstrom": {"Ge": [[6.893, 11.565, 12.644], [4.668, 11.729, 10.175], [7.689, 3.282, 12.066], [2.647, 8.538, 5.858], [13.242, 14.262, 6.324], [2.036, 5.629, 14.256], [8.127, 11.193, 9.33], [12.385, 12.046, 4.088], [1.21, 2.347, 5.326], [5.337, 5.405, 13.269], [12.121, 2.831, 5.163], [2.926, 4.603, 10.868], [10.624, 5.211, 5.987], [2.965, 4.612, 7.612]], "S": [[2.528, 12.642, 2.257], [6.997, 7.138, 2.185], [14.187, 8.153, 0.309], [2.387, 10.756, 5.615], [0.44, 7.333, 2.058], [9.688, 8.976, 0.875], [2.932, 1.192, 4.464], [1.515, 5.152, 9.238], [5.561, 3.204, 12.882], [3.578, 2.509, 7.982], [11.373, 7.3, 5.765], [7.349, 0.015, 0.04], [10.476, 3.944, 4.138], [3.277, 12.937, 8.888], [0.542, 5.332, 1.532], [11.298, 0.841, 5.707], [14.196, 13.263, 4.575], [12.399, 4.2, 6.915], [8.595, 13.205, 8.368], [9.421, 9.499, 8.593], [6.066, 10.469, 8.93]], "Se": [[1.543, 10.952, 1.265], [1.665, 1.657, 1.164], [11.191, 2.866, 10.449], [11.954, 13.784, 11.235], [11.512, 0.786, 9.401], [0.433, 7.596, 5.8], [12.759, 7.546, 8.82], [1.465, 11.685, 8.763], [4.171, 5.641, 0.926], [0.64, 11.756, 10.981], [8.986, 11.312, 11.555], [13.137, 9.874, 3.557], [4.074, 13.363, 0.899], [6.084, 4.459, 4.081], [9.346, 0.59, 13.496], [8.31, 1.404, 3.477], [6.835, 2.482, 8.708], [13.335, 3.215, 11.378], [11.211, 12.878, 2.202], [8.016, 5.488, 11.239], [5.653, 9.508, 12.558], [1.655, 7.861, 13.435], [13.922, 2.606, 3.658], [8.276, 2.773, 6.919], [4.792, 6.145, 7.533], [7.069, 3.047, 2.438], [10.936, 11.954, 6.015], [14.14, 7.821, 10.737], [0.435, 1.333, 7.345], [1.8, 3.796, 12.76], [3.226, 2.497, 2.702], [4.204, 7.727, 4.228], [10.727, 7.802, 11.894], [6.61, 14.051, 3.539], [7.815, 9.153, 2.11], [7.515, 12.262, 0.477], [14.295, 13.955, 11.405], [3.591, 8.094, 8.022], [11.872, 5.347, 13.306], [9.082, 2.843, 13.971], [7.006, 13.63, 6.966], [9.701, 8.557, 5.081], [8.267, 8.564, 6.96], [8.571, 5.151, 7.152], [4.539, 9.843, 3.209], [1.92, 4.628, 5.514], [5.76, 13.327, 11.533], [14.271, 12.089, 0.0], [11.048, 6.429, 9.884], [4.25, 6.482, 11.43], [4.543, 11.13, 5.162], [13.684, 9.631, 5.9], [12.509, 12.452, 7.697], [8.054, 1.535, 10.537], [2.949, 0.561, 13.913], [11.126, 7.645, 1.89], [4.081, 2.603, 10.176], [7.622, 12.513, 4.9], [10.556, 5.594, 0.847], [12.168, 11.309, 0.717], [12.509, 9.282, 11.64], [7.545, 6.277, 13.427], [7.635, 6.19, 4.241], [12.843, 3.117, 13.654], [3.582, 10.348, 11.787]]}}, "run_times": ["melt and quench on a learned NEP in LAMMPS, and an anneal on PET-MAD-S 1.6, 6 runs (100 atoms): 856 to 919 s each on 4 vCPUs (AMD EPYC).", "r²SCAN+rVV10 relaxation in VASP, 6 runs (100 atoms): 523 to 2,269 s each on 16 vCPUs (AMD EPYC, Intel Xeon).", "r²SCAN response to a field in VASP, 4 runs (100 atoms): 1,241 to 2,658 s each on 16 vCPUs (AMD EPYC, Intel Xeon).", "r²SCAN+rVV10 force constants in VASP, 4 runs (100 atoms): 645 to 977 s each on 16 vCPUs (AMD EPYC).", "r²SCAN+rVV10 elastic constants in VASP, 6 runs (100 atoms): 992 to 1,893 s each on 16 vCPUs (AMD EPYC, Intel Xeon).", "HSE06 levels in VASP, 4 runs (100 atoms): 175 to 280 s each on 16 vCPUs (AMD EPYC, Intel Xeon).", "r²SCAN optical spectrum in VASP, 4 runs (100 atoms): 533 to 637 s each on 16 vCPUs (AMD EPYC, Intel Xeon)."]}